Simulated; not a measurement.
{"series": "Core levels after adsorption of C2H4 on the bare nonpolar faces of hexagonal semiconductors", "what_changes": "the compound", "about": "These values are gathered from the members' own records, and the series may have further members that aren't given here. A pair of members is compared in the methods that have both. The methods disagree on it if two put it in opposite orders, each by more than any stated margin, and it's otherwise too close to tell if one is within that margin. Signs are counted likewise. A percentage is null where the mean size is within the margin. Agreement between methods doesn't show that they're right.", "quantities": [{"quantity": "C 1s binding energy from the clean face's vacuum level, in eV", "methods_and_checks": ["Plane-wave PAW DFT in VASP 6.6.1, as the difference of total energies with and without a core hole, corrected on a surface for the hole's periodic images. Each functional takes the same structure, which r²SCAN+rVV10 in our DFT code relaxed, mostly from a learned potential's proposal. Each element's binding energies are tied to one measured line, so the functionals' agreement on their size shows little, and it's their changes between members that test them. The runs have a frozen core, and on our test molecules r²SCAN's 2p shifts of Al, Si, P and S were on average 6 to 7% larger than all-electron PySCF's, by up to 0.6 eV, and some metals' were off by as large a share or more. A small shift whose initial- and final-state parts nearly cancel can be off by a larger one. A member with unlike atoms of an element gives the sort that its note names. Unless the quantity names an element, that atom can be of another element from one member to the next, as the one that binds comes first. Outside metals each face has its own zero, its vacuum level, so a change of binding energy between faces includes that of their potentials, and spectra wouldn't show it as it stands. Members can differ in their site and coverage, and their own records have the known errors."], "members": [{"member": "bare AlN(10-10)", "note": "1s of C in C2H4, bonded to 2 H and C, and to N of the surface; its sort is unchecked against measurements", "r²SCAN": 290.05, "HSE06": 290.06, "PBEsol": 290.12}, {"member": "bare GaN(10-10)", "note": "1s of C in C2H4, bonded to 2 H and C, and to N of the surface; its sort is unchecked against measurements", "r²SCAN": 290.25, "HSE06": 290.24, "PBEsol": 290.31}], "agreement": {"margin": 0.1, "all methods": {"on_each_member's_sign": {"agree": 2, "disagree": 0}, "on_each_pair's_order": {"agree": 1, "disagree": 0}}, "HSE06 against r²SCAN": {"on_each_member's_sign": {"agree": 2, "disagree": 0}, "on_each_pair's_order": {"agree": 1, "disagree": 0}, "mean_difference": 0.0, "mean_absolute_difference_as_percent_of_the_mean_size": 0.0, "mean_absolute_difference_in_changes_between_members_as_percent_of_their_mean_size": 10.0}, "PBEsol against r²SCAN": {"on_each_member's_sign": {"agree": 2, "disagree": 0}, "on_each_pair's_order": {"agree": 1, "disagree": 0}, "mean_difference": 0.065, "mean_absolute_difference_as_percent_of_the_mean_size": 0.0, "mean_absolute_difference_in_changes_between_members_as_percent_of_their_mean_size": 5.0}}}, {"quantity": "shift from free C2H4's C bonded to 2 H and C, in eV", "methods_and_checks": ["Plane-wave PAW DFT in VASP 6.6.1, as the difference of total energies with and without a core hole, corrected on a surface for the hole's periodic images. Each functional takes the same structure, which r²SCAN+rVV10 in our DFT code relaxed, mostly from a learned potential's proposal. Each element's binding energies are tied to one measured line, so the functionals' agreement on their size shows little, and it's their changes between members that test them. The runs have a frozen core, and on our test molecules r²SCAN's 2p shifts of Al, Si, P and S were on average 6 to 7% larger than all-electron PySCF's, by up to 0.6 eV, and some metals' were off by as large a share or more. A small shift whose initial- and final-state parts nearly cancel can be off by a larger one. A member with unlike atoms of an element gives the sort that its note names. Unless the quantity names an element, that atom can be of another element from one member to the next, as the one that binds comes first. Outside metals each face has its own zero, its vacuum level, so a change of binding energy between faces includes that of their potentials, and spectra wouldn't show it as it stands. Members can differ in their site and coverage, and their own records have the known errors."], "members": [{"member": "bare AlN(10-10)", "note": "1s of C in C2H4, bonded to 2 H and C, and to N of the surface; counted from free C2H4's C bonded to 2 H and C; its sort is unchecked against measurements", "r²SCAN": -0.78, "HSE06": -0.79, "PBEsol": -0.81}, {"member": "bare GaN(10-10)", "note": "1s of C in C2H4, bonded to 2 H and C, and to N of the surface; counted from free C2H4's C bonded to 2 H and C; its sort is unchecked against measurements", "r²SCAN": -0.58, "HSE06": -0.61, "PBEsol": -0.62}], "agreement": {"margin": 0.1, "all methods": {"on_each_member's_sign": {"agree": 2, "disagree": 0}, "on_each_pair's_order": {"agree": 1, "disagree": 0}}, "HSE06 against r²SCAN": {"on_each_member's_sign": {"agree": 2, "disagree": 0}, "on_each_pair's_order": {"agree": 1, "disagree": 0}, "mean_difference": -0.02, "mean_absolute_difference_as_percent_of_the_mean_size": 2.9, "mean_absolute_difference_in_changes_between_members_as_percent_of_their_mean_size": 10.0}, "PBEsol against r²SCAN": {"on_each_member's_sign": {"agree": 2, "disagree": 0}, "on_each_pair's_order": {"agree": 1, "disagree": 0}, "mean_difference": -0.035, "mean_absolute_difference_as_percent_of_the_mean_size": 5.1, "mean_absolute_difference_in_changes_between_members_as_percent_of_their_mean_size": 5.0}}}, {"quantity": "shift from the substrate's own line, of a surface atom that the species has changed, in eV", "methods_and_checks": ["Plane-wave PAW DFT in VASP 6.6.1, as the difference of total energies with and without a core hole, corrected on a surface for the hole's periodic images. Each functional takes the same structure, which r²SCAN+rVV10 in our DFT code relaxed, mostly from a learned potential's proposal. Each element's binding energies are tied to one measured line, so the functionals' agreement on their size shows little, and it's their changes between members that test them. The runs have a frozen core, and on our test molecules r²SCAN's 2p shifts of Al, Si, P and S were on average 6 to 7% larger than all-electron PySCF's, by up to 0.6 eV, and some metals' were off by as large a share or more. A small shift whose initial- and final-state parts nearly cancel can be off by a larger one. A member with unlike atoms of an element gives the sort that its note names. Unless the quantity names an element, that atom can be of another element from one member to the next, as the one that binds comes first. Outside metals each face has its own zero, its vacuum level, so a change of binding energy between faces includes that of their potentials, and spectra wouldn't show it as it stands. Members can differ in their site and coverage, and their own records have the known errors."], "members": [{"member": "bare AlN(10-10)", "note": "2p3/2 of surface Al bonded to 3 N, and to C of the species; its sort is unchecked against measurements", "r²SCAN": 0.07, "HSE06": 0.09, "PBEsol": 0.07}, {"member": "bare GaN(10-10)", "note": "2p3/2 of surface Ga bonded to 3 N, and to C of the species; its sort is unchecked against measurements", "r²SCAN": 0.08, "HSE06": 0.09, "PBEsol": 0.08}], "agreement": {"margin": 0.1, "all methods": {"on_each_member's_sign": {"agree": 0, "disagree": 0, "too_close_to_tell": 2}, "on_each_pair's_order": {"agree": 0, "disagree": 0, "too_close_to_tell": 1}}, "HSE06 against r²SCAN": {"on_each_member's_sign": {"agree": 0, "disagree": 0, "too_close_to_tell": 2}, "on_each_pair's_order": {"agree": 0, "disagree": 0, "too_close_to_tell": 1}, "mean_difference": 0.015, "mean_absolute_difference_as_percent_of_the_mean_size": null, "mean_absolute_difference_in_changes_between_members_as_percent_of_their_mean_size": null}, "PBEsol against r²SCAN": {"on_each_member's_sign": {"agree": 0, "disagree": 0, "too_close_to_tell": 2}, "on_each_pair's_order": {"agree": 0, "disagree": 0, "too_close_to_tell": 1}, "mean_difference": 0.0, "mean_absolute_difference_as_percent_of_the_mean_size": null, "mean_absolute_difference_in_changes_between_members_as_percent_of_their_mean_size": null}}}]}